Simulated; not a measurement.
{"subject": "Segregation of Ni in place of Al to the coincidence interface of NiAl(110) with Si-terminated 3C-SiC(111)", "series": ["Guests in place of Al at the coincidence interface of NiAl(110) with Si-terminated 3C-SiC(111), in which the guest changes", "Ni in place of Al at the interfaces of NiAl (CsCl type), in which the other material or the faces that meet changes"], "method": "Plane-wave PAW r²SCAN, at a cutoff of 480 eV, with no spin–orbit coupling, zero-point energy or entropy. The periodic cell has 232 sites and one guest for every 1.16 nm² of the interface, 8.1 Å from its images. Its size is fixed, and its second interface, whose atoms are held, is 12.2 Å away across the NiAl. The learned potential PET-MAD proposed forms at the interface from 82 starts. r²SCAN relaxed 10 of those forms, mostly the likeliest to be lowest. The perfect crystal, in a cell of 128 sites, was searched likewise. A guest beside a vacancy wasn't tried, and a large one may lie lower there. Nor was it tried on the sites of the SiC or inside that, where it may lie lower. Relaxations ran to 0.015 eV/Å, looser than the program's default, on 3 k-points with a Gaussian smearing of 0.25 eV. Each energy is a single point on 22 k-points, at a smearing of 0.15 eV, with a search for lower electronic states, extrapolated to no smearing. In those the program solves a few k-points and interpolates to the rest, which isn't its default, and the search's trials take a coarser mesh. The other cells' meshes are about as dense. The other methods are such single points on r²SCAN's lowest structures, scaled to their own volume of NiAl: PBEsol (390 eV, lengths × 0.9993) and RPBE (390 eV, lengths × 1.0186). Neighbours are an element's atoms up to 1.25 times as far as its nearest. A segregation energy is a form's energy less that of the guest's lowest form in the perfect crystal, so a negative one means that the interface binds it. Whether the guest would dissolve or precipitate isn't tested.", "known_errors": "In our tests on 6 cases at interfaces, twice the area moved the lowest segregation energy by 0.04 eV on average (8% of the mean size, and at most 0.11 eV), and the change in the work of separation by 0.07 eV on average (8% of the mean size, and at most 0.18 eV). Harder searches on other potentials found a form over 0.05 eV lower, in the bulk or at the interface, in none of 20 random cases, and on the faces in 4 of 20. None of those tests had a compound wire or SiO2. ", "lab_check": "Too few measurements could be compared to pass or fail our segregation energies at interfaces. Against the only one, a loosely measured enthalpy at Al's interface with Al₂O₃, r²SCAN bound the guest too weakly, by 57% of the measured size.", "clean_interface": {"method": "r²SCAN", "surface_cells_of_wire_and_partner": [10, 14], "angle_between_their_shortest_lattice_vectors_deg": 10.9, "wire_strain_percent": 0, "partner_principal_strains_percent": [1.4, -0.6], "wire_thickness_A": 12.2, "partner_thickness_A": 10.4, "wire_atoms_in_a_full_layer": 20, "wire_atoms_added_at_the_interface": 0, "wires_outer_layers": [{"atoms": 20, "spacing_from_the_partners_first_layer_A": 2.3}], "pairs_across_the_interface": {"Al-C": {"shortest_A": 3.08}, "Al-Si": {"shortest_A": 2.46, "within_2.78_A": {"pairs_per_nm2": 5.2, "mean_A": 2.58}}, "Ni-C": {"shortest_A": 2.21, "within_2.4_A": {"pairs_per_nm2": 0.9, "mean_A": 2.21}}, "Ni-Si": {"shortest_A": 2.33, "within_2.82_A": {"pairs_per_nm2": 11.2, "mean_A": 2.45}}}, "work_of_separation_J_m2": 3.04, "work_of_adhesion_against_a_perfect_face_J_m2": 3.04, "work_of_parting_one_layer_within_the_wire_J_m2": 3.46, "found_by": "learned potentials' searches over translations and the number of the wire's formula units, with the lowest forms relaxed in r²SCAN. The orientation and termination were chosen, and the interface was kept sharp."}, "in_the_perfect_crystal": [{"form": "in place of Al", "r²SCAN": {"site_without_the_guest": {"neighbours": "8 Ni at a mean 2.48 Å and 6 Al at a mean 2.86 Å", "Voronoi_volume_A3": 11.7}, "guest_to_neighbours_A": {"Ni": [2.49, 2.49, 2.49, 2.49, 2.49, 2.49, 2.5, 2.5], "Al": [2.8, 2.8, 2.8, 2.8, 2.81, 2.81]}, "guest_Voronoi_volume_A3": 11.7, "largest_move_of_the_host_A": 0.06, "guest_Bader_charge_e": -0.22, "guest_Hirshfeld_moment_muB": 0.0}, "PBEsol": {"guest_Hirshfeld_moment_muB": 0.0}, "RPBE": {"guest_Hirshfeld_moment_muB": 0.0}}], "at_the_interface": [{"form": "in place of Al, 1.2 Å from the plane", "such_places_per_nm2": 0.86, "r²SCAN": {"site_without_the_guest": {"neighbours": "6 Ni at a mean 2.50 Å, 2 Si at a mean 2.92 Å, 4 Al at a mean 2.82 Å and 2 C at a mean 3.49 Å", "Voronoi_volume_A3": 13.3}, "guest_to_neighbours_A": {"Si": [2.36], "Ni": [2.48, 2.53, 2.54, 2.58, 2.59, 2.61], "Al": [2.51, 2.63, 2.79, 2.99], "C": [3.12, 3.65, 3.75]}, "guest_Voronoi_volume_A3": 12.8, "largest_move_of_the_host_A": 0.2, "guest_Bader_charge_e": -0.49, "guest_Hirshfeld_moment_muB": 0.0, "segregation_energy_eV": -0.39}, "PBEsol": {"guest_Hirshfeld_moment_muB": 0.0}, "RPBE": {"guest_Hirshfeld_moment_muB": 0.0}}, {"form": "in place of Al, 1.2 Å from the plane (the roomiest site)", "such_places_per_nm2": 0.86, "r²SCAN": {"site_without_the_guest": {"neighbours": "6 Ni at a mean 2.53 Å, 1 Si at a mean 2.47 Å, 4 Al at a mean 2.86 Å and 3 C at a mean 3.55 Å", "Voronoi_volume_A3": 13.5}, "guest_to_neighbours_A": {"Si": [2.28], "Ni": [2.49, 2.52, 2.54, 2.54, 2.55, 2.56], "Al": [2.68, 2.81, 2.82, 2.86]}, "guest_Voronoi_volume_A3": 12.8, "largest_move_of_the_host_A": 0.14, "guest_Bader_charge_e": -0.44, "guest_Hirshfeld_moment_muB": 0.0, "segregation_energy_eV": -0.37}}, {"form": "in place of Al, 1.2 Å from the plane", "such_places_per_nm2": 0.86, "r²SCAN": {"site_without_the_guest": {"neighbours": "6 Ni at a mean 2.53 Å, 1 Si at a mean 2.46 Å and 4 Al at a mean 2.86 Å", "Voronoi_volume_A3": 13.5}, "guest_to_neighbours_A": {"Si": [2.27], "Ni": [2.49, 2.51, 2.51, 2.53, 2.54, 2.55], "Al": [2.67, 2.72, 2.84, 2.91]}, "guest_Voronoi_volume_A3": 12.6, "largest_move_of_the_host_A": 0.15, "guest_Bader_charge_e": -0.47, "guest_Hirshfeld_moment_muB": 0.0, "segregation_energy_eV": -0.35}}, {"form": "in place of Al, 1.2 Å from the plane", "such_places_per_nm2": 0.86, "r²SCAN": {"site_without_the_guest": {"neighbours": "6 Ni at a mean 2.48 Å, 3 Si at a mean 3.06 Å, 4 Al at a mean 2.82 Å and 1 C at a mean 3.10 Å", "Voronoi_volume_A3": 13.0}, "guest_to_neighbours_A": {"Si": [2.38], "Ni": [2.51, 2.52, 2.52, 2.57, 2.61, 2.65], "Al": [2.56, 2.62, 2.9, 2.91], "C": [3.04, 3.63]}, "guest_Voronoi_volume_A3": 12.9, "largest_move_of_the_host_A": 0.32, "guest_Bader_charge_e": -0.43, "guest_Hirshfeld_moment_muB": 0.0, "segregation_energy_eV": -0.33}}, {"form": "in place of Al, 1.2 Å from the plane", "such_places_per_nm2": 0.86, "r²SCAN": {"site_without_the_guest": {"neighbours": "6 Ni at a mean 2.49 Å, 4 Al at a mean 2.81 Å, 3 Si at a mean 3.08 Å and 3 C at a mean 3.58 Å", "Voronoi_volume_A3": 13.2}, "guest_to_neighbours_A": {"Ni": [2.49, 2.5, 2.53, 2.55, 2.61, 2.7], "Si": [2.5, 2.97], "Al": [2.61, 2.71, 2.76, 2.83], "C": [3.1, 3.57, 3.85]}, "guest_Voronoi_volume_A3": 13.0, "largest_move_of_the_host_A": 0.25, "guest_Bader_charge_e": -0.31, "guest_Hirshfeld_moment_muB": 0.0, "segregation_energy_eV": -0.28}}, {"form": "in place of Al, 1.2 Å from the plane", "such_places_per_nm2": 0.86, "r²SCAN": {"site_without_the_guest": {"neighbours": "6 Ni at a mean 2.48 Å, 2 Si at a mean 2.90 Å, 4 Al at a mean 2.84 Å and 3 C at a mean 3.63 Å", "Voronoi_volume_A3": 13.1}, "guest_to_neighbours_A": {"Si": [2.32], "Ni": [2.47, 2.52, 2.54, 2.54, 2.54, 2.54], "Al": [2.58, 2.64, 2.9, 2.95], "C": [3.19, 3.56, 3.78]}, "guest_Voronoi_volume_A3": 12.7, "largest_move_of_the_host_A": 0.2, "guest_Bader_charge_e": -0.45, "guest_Hirshfeld_moment_muB": 0.0, "segregation_energy_eV": -0.27}}, {"form": "in place of Al, 3.2 Å from the plane (the tightest site)", "such_places_per_nm2": 0.86, "r²SCAN": {"site_without_the_guest": {"neighbours": "8 Ni at a mean 2.46 Å and 6 Al at a mean 2.86 Å", "Voronoi_volume_A3": 11.5}, "guest_to_neighbours_A": {"Ni": [2.4, 2.41, 2.43, 2.46, 2.47, 2.49, 2.51, 2.52], "Al": [2.78, 2.78, 2.78, 2.84, 2.85, 2.85]}, "guest_Voronoi_volume_A3": 11.4, "largest_move_of_the_host_A": 0.06, "guest_Bader_charge_e": -0.2, "guest_Hirshfeld_moment_muB": 0.0, "segregation_energy_eV": 0.03}}], "lowest_form": {"segregation_energy_eV": {"r²SCAN": -0.39, "PBEsol": -0.36, "RPBE": -0.33}, "agreement": "The methods agree on the sign. In r²SCAN, PBEsol and RPBE the interface binds the guest. They span 0.06 eV, or 15% of the largest."}, "cohesion": {"method": "The cell is parted between its two materials by 13 Å of vacuum, with a dipole correction, and relaxed. The change in the work of separation is the guest's energy on the faces less that in its lowest form at the interface (Rice and Wang's measure), so a positive one strengthens it and a negative one embrittles it. This is ideal brittle parting, with no plasticity, and it matters only as far as the guest gathers there. r²SCAN relaxed 3 of the potential's forms on the faces. The two materials stay joined at the cell's second interface.", "lab_check": "This sort missed its lab check, of the sign of a guest's effect on adhesion. With the guest in the lowest form that counted on either face, r²SCAN (in some cases r²SCAN+rVV10) had the right sign in 12 of 13 cases where it lowers a measured adhesion, and in 6 of 11 where it raises one (3 of 11 before we found values on oxides' faces unsound, and stopped counting them). With the guest kept on the wire's face those were 9 of 13 and 9 of 11. Most of the measurements are loose, and a bare face can be far more reactive than a real one.", "doubts": ["Some of these results are doubtful; see the notes after them."], "with_the_guest_on_the_face_of_the_wire": {"form": "in place of Al, 2.1 Å beneath the outermost plane of the face of NiAl", "r²SCAN": {"site_without_the_guest": {"neighbours": "8 Ni at a mean 2.46 Å and 6 Al at a mean 2.88 Å", "Voronoi_volume_A3": 11.6}, "guest_to_neighbours_A": {"Ni": [2.4, 2.4, 2.46, 2.47, 2.48, 2.49, 2.49, 2.49], "Al": [2.74, 2.77, 2.83, 2.86, 2.89, 2.89]}, "guest_Voronoi_volume_A3": 11.4, "largest_move_of_the_host_A": 0.07, "guest_Bader_charge_e": -0.19, "guest_Hirshfeld_moment_muB": 0.0, "change_in_work_function_eV": 0.0, "segregation_energy_eV": -0.02}, "PBEsol": {"guest_Hirshfeld_moment_muB": 0.0}, "RPBE": {"guest_Hirshfeld_moment_muB": 0.0}, "change_in_work_of_separation_eV_per_guest": {"r²SCAN": 0.37, "PBEsol": 0.35, "RPBE": 0.33}, "at_this_coverage": {"r²SCAN": {"J_m2": 0.05, "percent_of_the_clean_work": 1.7}}, "agreement": "The methods agree on the sign. In r²SCAN, PBEsol and RPBE it raises the work of separation of the interface. They span 0.04 eV, or 11% of the largest."}, "with_the_guest_on_the_face_of_the_other_material": {"form": "1.4 Å beyond the outermost plane of the face of SiC, with one Al site left empty on the other face", "r²SCAN": {"site_without_the_guest": {"neighbours": "6 Ni at a mean 2.51 Å and 4 Al at a mean 2.89 Å"}, "guest_to_neighbours_A": {"C": [2.11], "Si": [2.26, 2.26, 2.26]}, "largest_move_of_the_host_A": 0.11, "guest_Bader_charge_e": -0.18, "guest_Hirshfeld_moment_muB": 1.53, "change_in_work_function_eV": -0.11, "segregation_energy_eV": 1.65}, "PBEsol": {"guest_Hirshfeld_moment_muB": 1.44}, "RPBE": {"guest_Hirshfeld_moment_muB": 1.46}, "change_in_work_of_separation_eV_per_guest": {"r²SCAN": 2.04, "PBEsol": 2.03, "RPBE": 1.55}, "at_this_coverage": {"r²SCAN": {"J_m2": 0.28, "percent_of_the_clean_work": 9.3}}, "agreement": "The methods agree on the sign. In r²SCAN, PBEsol and RPBE it raises the work of this parting, which isn't the easiest. They span 0.49 eV, or 24% of the largest."}, "notes_on_the_results": {"doubts": ["In r²SCAN, PBEsol and RPBE, on the faces, the cell without the guest is magnetic, and the guest can change its moments."]}}, "structure": {"about": "The lowest form at the interface, relaxed in r²SCAN, in Å, from the guest outwards. The interface is normal to z.", "cell": [[0.0, 8.099, 0.0], [-14.318, 0.0, 0.0], [-0.861, 0.556, 22.527]], "atoms": "Ni 0.00 0.00 0.00; Si 0.04 -0.71 2.25; Ni -1.46 -1.99 0.27; Al 0.03 -1.77 -1.79; Ni -1.42 0.23 -2.08; Ni -1.30 2.18 -0.08; Ni 1.44 -2.02 0.71; Ni 1.47 2.12 -0.02; Ni 1.42 0.24 -2.17; Al 2.63 0.11 -0.08; Al -2.78 0.21 -0.05; Al 0.04 2.18 -2.05; C 0.40 1.01 2.93; Si -0.97 2.14 2.22; Si 2.08 1.60 2.24; C -1.62 -1.31 2.99; C 1.45 -1.87 2.92; Si -3.01 -0.18 2.39; Al -2.83 -1.83 -1.95; Al 2.79 -1.84 -2.03; Al 0.02 -3.92 -0.03; Al -0.03 0.20 -4.11; Si 3.20 -1.34 2.27; Al -2.85 2.23 -2.03; Al 2.87 2.23 -2.02; C -2.65 1.58 2.97; Si -1.95 -3.04 2.35; Ni 4.13 -1.76 -0.02; Si 1.11 -3.64 2.39; C 3.46 0.42 2.91; Ni -1.40 -1.83 -3.95; Ni -1.35 -3.87 -2.07; Ni 1.38 -1.80 -4.00; Ni 1.42 -3.90 -2.11; Ni 4.19 0.20 -2.06; Ni -4.30 0.20 -1.97; Ni -4.39 -1.91 0.01; Al 2.82 -3.89 -0.06; Al -2.84 -3.92 -0.05; Ni -4.26 2.29 -0.04; Ni 4.28 2.26 0.19; Ni -1.43 2.23 -4.06; Ni 1.44 2.22 -4.11; C -0.60 3.88 2.95; Si 0.41 1.00 4.82; Al -2.88 0.20 -4.04; Al 2.84 0.20 -4.12; C 2.47 3.30 2.97; Si -1.62 -1.31 4.88; Si -4.02 2.69 2.27; Si 1.44 -1.88 4.83; Al 0.02 -3.84 -4.11; C -4.70 -0.75 3.01; Al 5.63 0.23 -0.07; C -1.28 0.43 5.47; C 1.78 -0.15 5.44; Si -2.64 1.58 4.85; Si 5.16 1.04 2.32; Al -5.78 0.23 -0.04; C -3.65 -3.65 2.94; C 4.55 -2.51 2.91; Si 3.48 0.42 4.82; C -0.25 -2.47 5.46; Si -5.00 -2.47 2.28; Ni 4.22 -3.80 -2.09; Ni -4.30 -3.84 -2.06; Si 4.19 3.81 2.32; Ni -4.31 -1.83 -4.00; C 0.77 2.74 5.46; Ni 4.24 -1.80 -4.11; Si -0.60 3.88 4.84; Al -2.85 -3.83 -4.03; Al 5.63 -1.80 -2.07; Ni -1.46 0.24 -6.11; Ni 1.41 0.23 -6.12; Ni 4.26 2.22 -4.07; Ni -4.33 2.26 -4.01; Al 2.84 -3.84 -4.15; Al -0.03 -1.81 -6.09; Si 2.47 3.31 4.85; Al -5.77 -1.80 -2.01; Al 5.66 2.25 -1.99; Al -5.78 2.24 -1.99; Al -0.01 2.25 -6.11; Si -6.07 0.43 2.39; C -3.32 -1.90 5.50; C -5.70 2.15 3.02; C -2.30 3.32 5.48; Al 5.64 -3.82 -0.08; Si -4.69 -0.74 4.89; C 2.81 -3.04 5.44; C 5.56 2.73 3.02; Si 6.26 -1.90 2.22; Al -2.87 -1.80 -6.04; Al -5.76 -3.84 -0.05; Al 2.80 -1.82 -6.14; Al 5.69 0.22 -4.07; C 3.84 2.16 5.47; Al -5.75 0.22 -4.03; Al -2.89 2.24 -6.04; Si 4.53 -2.48 4.82; C -4.34 1.01 5.50; Si -3.66 -3.63 4.85; Al 2.88 2.25 -6.15; C 6.53 -0.16 2.95; Ni 6.94 -1.81 -0.06; Ni -1.44 -3.85 -6.06; C 4.85 -0.74 5.45; Ni 7.08 0.21 -2.01; Ni 1.42 -3.85 -6.19; Ni -4.31 0.22 -6.08; Ni 4.28 0.20 -6.12; Si -1.27 0.44 7.36; Ni 7.11 2.37 0.07; Si 1.79 -0.14 7.33; Si -0.25 -2.46 7.37; Si -5.70 2.16 4.88; Si 5.55 2.73 4.88; Si 0.78 2.75 7.35; C -6.71 -3.07 2.91; Al 5.66 -3.84 -4.10; C 0.10 -0.72 7.95; Al -5.78 -3.83 -4.04; Si -7.07 3.24 2.31; Al -0.05 0.26 -8.11; Si 6.55 -0.16 4.85; Ni 7.08 -3.79 -2.07; Ni -4.32 -3.83 -5.99; C -0.93 2.18 7.98; Si -3.32 -1.89 7.40; Ni 7.11 -1.81 -4.06; C 2.14 1.60 7.96; Si -2.29 3.33 7.37; Si 2.81 -3.04 7.34; Ni 4.27 -3.81 -6.21; Ni 7.11 2.25 -4.02; Ni -1.52 -1.75 -8.16; Ni 1.35 -1.77 -8.21; Ni -1.47 2.31 -8.08; Al -5.74 -1.81 -6.05; C -6.40 -1.32 5.49; C -2.97 -0.14 8.00; Al 5.70 -1.82 -6.12; Si 3.84 2.16 7.36; Ni 1.43 2.27 -8.17; C -5.36 3.91 5.49; Si -4.34 1.01 7.38; Al -2.92 0.24 -8.10; Al 2.84 0.22 -8.14; Al -5.76 2.23 -6.05; C 3.15 -1.29 7.95; Al 5.71 2.24 -6.11; C -1.95 -3.04 8.02; C 5.89 -3.62 5.47; Si -6.72 -3.06 4.83; C 1.11 -3.61 7.98; Si 4.85 -0.72 7.34; C 6.91 1.58 5.50; Al -0.05 -3.78 -8.15; Al -2.90 -3.80 -7.99; C -4.00 2.76 7.99; Ni -4.34 -1.82 -8.12; Ni 7.14 0.19 -6.10; Ni 4.26 -1.83 -8.17; Ni -4.29 2.26 -8.07; Al 2.85 -3.82 -8.26; Ni 4.34 2.22 -8.23; C 5.21 1.01 7.98; C -5.02 -2.46 8.06; C 4.18 3.92 7.97; Si -6.39 -1.31 7.39; Si 0.11 -0.70 9.84; Al -5.71 0.19 -8.11; Si -5.36 3.92 7.38; Al 5.74 0.18 -8.12; C -6.04 0.43 8.01; Si 5.88 -3.61 7.36; Ni 7.12 -3.82 -6.08; Si -0.90 2.16 9.87; Ni 1.35 0.33 -10.06; Ni -1.51 0.43 -10.05; Si 2.15 1.57 9.86; Al -0.18 -1.69 -10.16; C 6.22 -1.87 8.00; Si -2.94 -0.10 9.90; Al -0.03 2.38 -10.11; Si 3.15 -1.28 9.84; C 0.46 1.02 10.46; Al -5.72 -3.85 -8.01; Si -1.93 -3.04 9.94; Si -7.41 1.58 7.38; Si 1.14 -3.62 9.88; C -1.57 -1.28 10.43; Al 2.75 -1.75 -10.18; Al -2.96 -1.73 -10.13; Al 5.75 -3.87 -8.19; C 1.45 -1.87 10.47; Al -2.87 2.30 -10.10; Al 2.90 2.23 -10.17; Ni -1.69 -3.77 -10.00; Ni 4.32 0.11 -10.06; Ni 1.28 -3.73 -10.22; C -2.62 1.63 10.51; Si -4.00 2.75 9.86; Ni 7.17 -1.87 -8.12; C 3.51 0.44 10.46; Ni -4.30 0.22 -10.22; Ni 7.20 2.20 -8.17; C -7.06 3.34 8.00; Si 5.20 1.00 9.88; C 2.49 3.34 10.46; C -0.55 3.91 10.56; Si 4.18 3.92 9.87; Si -5.02 -2.46 9.98; Ni -4.29 -3.83 -9.93; C -4.66 -0.68 10.55; Si -6.05 0.45 9.90; C 4.49 -2.42 10.53; Al -5.63 2.14 -10.09; C -3.65 -3.63 10.63; Si 6.20 -1.88 9.89; Ni 4.45 -3.92 -10.23; Al 5.70 -1.90 -10.19; Al -5.73 -1.84 -10.24; Al 5.86 2.12 -10.18; C 5.53 2.76 10.41; C -5.70 2.18 10.54; Ni 7.20 0.02 -10.04; C 6.58 -0.14 10.52; Si -7.10 3.35 9.89; C -6.76 -3.00 10.58; Ni 7.43 -3.90 -10.04"}, "run_times": ["relaxations with the learned potential PET-MAD, which propose the guest's sites, 3 runs (128 to 232 atoms): 34 to 261 s each on 16 vCPUs (AMD EPYC).", "r²SCAN relaxation, 4 runs (128 to 232 atoms): 86 to 297 s each on 8 vCPUs (AMD EPYC).", "r²SCAN single point, with a search for lower electronic states, in the DFT code, 16 runs (128 to 232 atoms): 30 to 196 s each on one H200.", "r²SCAN single point, with a search for lower electronic states, in the DFT code, 2 runs (128 to 232 atoms): 240 to 763 s each on 16 vCPUs (AMD EPYC).", "PBEsol stresses of the perfect crystal, for its lattice, in the DFT code (2 atoms): 5 s on 16 vCPUs (AMD EPYC).", "PBEsol single point, with a search for lower electronic states, in the DFT code (128 atoms): 118 s on 16 vCPUs (Intel Xeon).", "PBEsol single point, with a search for lower electronic states, in the DFT code, 7 runs (128 to 232 atoms): 18 to 26 s each on one H200.", "RPBE stresses of the perfect crystal, for its lattice, in the DFT code (2 atoms): 7 s on 16 vCPUs (AMD EPYC).", "RPBE single point, with a search for lower electronic states, in the DFT code (128 atoms): 162 s on 16 vCPUs (AMD EPYC).", "RPBE single point, with a search for lower electronic states, in the DFT code, 7 runs (128 to 232 atoms): 18 to 35 s each on one H200.", "r²SCAN relaxation, 12 runs (232 atoms): 327 to 981 s each on 16 vCPUs (AMD EPYC, Intel Xeon).", "r²SCAN relaxation, 7 runs (232 atoms): 15 to 28 s each on one H200."]}